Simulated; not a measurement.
{"formula": "(NH4)2SO3·H2O", "space_group": "P2_1/c", "property": "band gap", "method": {"name": "HSE06, without phonons or spin–orbit coupling, but for the values that name the coupling", "program": "dft", "known_error": "In our tests on crystals of molecules or rare-gas atoms, HSE06's gap was 2 to 4.6 eV narrower than our G₀W₀'s and 3.8 narrower than one measured band gap, though 0.3 above one edge of absorption."}, "notes": ["HSE06's band edges were sought on its k-mesh, at points where the ground state's bands lie at or near their edges, and where its own levels pointed to a narrower gap. So a place that symmetry doesn't fix is usually taken from those bands, and is only rough.", "Coordinates of k are in the reciprocal axes of the conventional cell."], "caution": "The crystal's structure or ground state is in some doubt; see the notes after the results.", "structure": {"cell": {"a": 6.279, "b": 7.973, "c": 12.248, "beta": 98.79}, "sites": [["N", "4e", 0.193, 0.2013, 0.3492], ["N", "4e", 0.2349, 0.6971, 0.4105], ["H", "4e", 0.0576, 0.1285, 0.3221], ["H", "4e", 0.0802, 0.7606, 0.9141], ["H", "4e", 0.1884, 0.1898, 0.8026], ["H", "4e", 0.196, 0.2259, 0.4327], ["H", "4e", 0.2307, 0.6112, 0.3473], ["H", "4e", 0.2973, 0.6427, 0.4856], ["H", "4e", 0.3223, 0.0809, 0.1062], ["H", "4e", 0.3262, 0.1285, 0.341], ["H", "4e", 0.3325, 0.7047, 0.8928], ["H", "4e", 0.4173, 0.5561, 0.6901], ["S", "4e", 0.2691, 0.0392, 0.6159], ["O", "4e", 0.1547, 0.0092, 0.7166], ["O", "4e", 0.2024, 0.2185, 0.5784], ["O", "4e", 0.3752, 0.5348, 0.611], ["O", "4e", 0.4913, 0.5533, 0.836]], "relaxed_in": "r²SCAN+rVV10", "starting_structure": "a calculated one from the Materials Project"}, "values": {"band_gap_eV": 6.27, "gap_type": "indirect", "valence_top_at": "near k = (0.5, 0.25, 0)", "conduction_bottom_at": "Γ", "least_direct_gap_eV": 6.34, "least_direct_gap_at": "Γ", "band_gap_with_spin_orbit_eV": 6.27}, "ground_state": {"method": "r²SCAN+rVV10", "program": "dft", "energy_above_hull_meV_per_atom": 32, "band_gap_eV": 5.16, "magnetic_order": "none"}, "notes_on_the_results": {"notes": ["Spin–orbit coupling doesn't change the gap in r²SCAN on this structure, and so is taken not to change HSE06's.", "The remaining notes are on the crystal's structure and ground state.", "Learned potentials relaxed some other structures of this formula and put them higher, and DFT didn't calculate them, so one may still be lower."]}, "run_times": {"this_property": ["HSE06 single point with band energies (68 atoms, 12 k-points, bands at 7 k-points): 32 s on 16 vCPUs (AMD EPYC).", "r²SCAN single point, 2 runs (68 atoms): 13 s (72 k-points) and 14 s (16 k-points) on 16 vCPUs.", "r²SCAN single point with band energies, 2 runs (68 atoms, 16 k-points): 12 s (bands at 20 k-points) and 13 s (bands at 56 k-points) on 16 vCPUs (AMD EPYC).", "r²SCAN+SOC single point with band energies (68 atoms, 16 k-points, with a search for the band edges over many further k-points): 18 s on 16 vCPUs (AMD EPYC).", "Together these used 27 vCPU-minutes.", "Of these, the runs added for a study of the band edges with spin–orbit coupling (methods run: r²SCAN, r²SCAN+SOC) used 19 vCPU-minutes.", "A calculation may also rest on runs that weren't added for it."]}}